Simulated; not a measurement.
{"material": "amorphous B₇₄H₁₈N₈ at 2.446 g/cm³", "family": "covalent amorphous films", "design": {"base": "B", "second": "N", "second_percent": 8, "third": "H", "third_percent": 18, "fourth": null, "fourth_percent": 0, "packing": 102}, "nominal_atomic_percent": {"B": 74.0, "H": 18.0, "N": 8.0}, "method": "One cell of this glass, which learned potentials quenched from the melt and DFT then relaxed. One cell's values scatter about the glass's. Springs hindered gas molecules from forming while it was hot, and where there is Si they also hinder any O from bonding to C or H. The density is an input. So fast a quench leaves far more dangling bonds than a real film has, and the composition may really crystallise or unmix. VASP then calculated the cells in r²SCAN+rVV10 at one k-point, without spin. A cell counts as relaxed if no force is over 0.15 eV/Å. A learned potential proposes how the ions follow a strain or a field, and directions in which it slides are pinned. That can leave one cell's modulus a fifth too high. The moduli are Voigt's averages, an upper bound. Neighbours are counted within 0.4 Å of the sum of their covalent radii but not across four-membered rings, and their means are over the atoms other than hydrogen. The mean bond length averages each kind of bond's median, and leaves out bonds to hydrogen. The formation energy is from the elements' crystals and molecules, whose runs had their own cutoff and k-meshes, with no correction. The electrons' responses are plain r²SCAN's. The spectrum is of independent electrons on a finer mesh, with the empty bands raised by HSE06's shift. The index is at 633 nm, from ε∞ in a finite field, with that spectrum's dispersion. A defect's absorption can pull a cell's index below √ε∞.", "check_against_measurements": {"summary": "Against measurements on deposited films, at their measured densities, this method's mean error, and its root-mean-square error in a change, were: Young's modulus 15% high and 31% (9 cases, and 4 with no value); index 31% high and 76% (10 cases, and 7 with no value); dielectric constant κ 4% low and 23% (13 cases, and 1 with no value). Over amorphous materials of all sorts, they were 1% high and 2% for 50 bond lengths, and 1% high and 13% for 53 coordination numbers. The index did no better than predicting no change. No formation energy or thermal conductivity was compared.", "properties": {"Young's modulus": {"bar": "missed, with an error in a change of 31%, against a bar of 22% and 143% for predicting no change", "least_change_taken_as_resolved": "37%"}, "dielectric constant κ": {"bar": "missed, with an error in a change of 23%, against a bar of 15% and 40% for predicting no change", "least_change_taken_as_resolved": "27%"}, "mean bond length": {"bar": "missed, with an error in a change of 2.7% among films, against a bar of 2% and 22% for predicting no change", "least_change_taken_as_resolved": "4%"}, "mean coordination number": {"bar": "missed, with an error in a change of 13% (15% among films), against a bar of 10% and 69% for predicting no change", "least_change_taken_as_resolved": "17%"}}, "failed": {"refractive index": "an error in a change of 76%, against a bar of 3.5% and 18% for predicting no change"}}, "atoms_in_the_cell": {"B": 83, "H": 20, "N": 9}, "density_g_per_cm3": 2.446, "youngs_modulus_gpa": 369.051, "mean_coordination": 5.663, "mean_bond_length_angstrom": 1.738, "formation_energy_ev_per_atom": 0.036, "pressure_gpa": 15.83, "bulk_modulus_gpa": 212.267, "shear_modulus_gpa": 152.472, "failures": [], "structure_from_the_learned_potential": {"cubic_cell_side_angstrom": 8.914, "positions_angstrom": {"B": [[0.022, 0.309, 3.277], [3.55, 5.992, 2.624], [2.688, 6.113, 7.674], [8.286, 1.398, 2.22], [4.243, 3.42, 4.634], [7.298, 4.392, 7.886], [2.533, 3.756, 4.291], [7.185, 8.459, 0.954], [0.656, 0.599, 8.652], [3.999, 4.13, 0.242], [4.574, 6.718, 5.333], [2.02, 1.294, 0.319], [4.296, 1.956, 7.577], [1.121, 4.24, 0.44], [5.56, 4.262, 3.93], [5.37, 3.322, 0.812], [7.869, 1.568, 5.737], [5.051, 4.73, 5.61], [5.408, 1.729, 0.085], [3.348, 5.883, 6.108], [0.265, 3.911, 7.295], [0.288, 8.211, 7.535], [4.635, 0.58, 1.208], [5.725, 5.86, 4.408], [3.325, 4.213, 5.744], [2.946, 6.716, 4.136], [0.008, 8.048, 0.369], [0.449, 7.039, 1.796], [6.765, 2.058, 2.737], [5.122, 5.474, 2.844], [3.453, 3.378, 7.745], [0.731, 1.192, 4.608], [1.698, 7.834, 4.029], [8.161, 5.58, 5.182], [8.723, 4.095, 1.515], [8.036, 5.66, 1.874], [3.856, 1.46, 2.463], [2.629, 1.955, 7.848], [2.593, 4.615, 7.108], [2.221, 5.18, 3.268], [5.31, 2.022, 1.81], [5.144, 3.312, 8.08], [3.901, 5.778, 0.049], [2.968, 0.48, 1.398], [8.429, 3.398, 8.816], [7.818, 4.208, 6.174], [1.048, 2.92, 4.378], [7.196, 0.472, 3.163], [2.139, 5.37, 4.957], [6.794, 5.842, 8.841], [0.858, 5.386, 2.074], [7.26, 4.385, 0.686], [6.953, 3.341, 3.738], [0.875, 1.882, 2.953], [0.724, 7.978, 5.94], [6.21, 2.099, 6.163], [1.201, 6.803, 7.161], [2.409, 3.117, 0.419], [4.706, 8.828, 6.615], [6.774, 7.742, 5.631], [6.136, 3.819, 6.694], [6.638, 1.686, 4.431], [8.411, 3.051, 2.777], [0.611, 5.265, 4.132], [3.807, 4.205, 3.031], [4.584, 6.877, 3.621], [7.725, 6.957, 0.808], [7.943, 0.368, 4.628], [2.267, 1.964, 1.879], [7.309, 1.055, 7.183], [8.253, 0.75, 0.77], [6.789, 0.865, 8.754], [4.811, 1.844, 4.893], [8.031, 8.718, 6.189], [0.083, 2.882, 5.835], [8.428, 3.916, 4.494], [8.236, 1.794, 8.448], [3.587, 0.677, 8.624], [8.804, 5.589, 6.897], [1.305, 5.178, 7.968], [0.734, 6.304, 5.501], [8.057, 6.786, 7.971], [3.823, 3.138, 1.792]], "H": [[5.205, 8.463, 1.321], [7.107, 7.159, 7.34], [3.735, 7.495, 1.247], [6.637, 0.018, 7.818], [2.483, 8.449, 1.842], [3.027, 1.038, 4.256], [0.312, 1.432, 7.698], [2.363, 6.648, 1.073], [5.654, 5.674, 1.835], [1.993, 1.729, 6.88], [7.353, 5.678, 2.804], [6.305, 3.927, 1.393], [5.35, 7.31, 8.521], [5.022, 7.868, 3.18], [6.689, 8.479, 2.485], [7.447, 6.927, 3.893], [2.422, 0.213, 5.707], [3.469, 7.588, 7.806], [4.252, 0.004, 3.892], [5.31, 6.066, 7.499]], "N": [[3.373, 6.549, 1.253], [4.855, 1.347, 6.355], [7.058, 6.516, 4.747], [5.354, 6.29, 8.497], [3.978, 0.991, 3.91], [1.602, 0.041, 5.123], [5.382, 7.841, 5.854], [0.698, 7.941, 3.008], [3.836, 8.531, 7.659]]}}, "structure_relaxed_by_dft": {"cubic_cell_side_angstrom": 8.914, "positions_angstrom": {"B": [[0.044, 0.277, 3.259], [3.503, 5.983, 2.687], [2.673, 6.095, 7.7], [8.243, 1.334, 2.217], [4.318, 3.425, 4.618], [7.367, 4.339, 7.893], [2.567, 3.739, 4.327], [7.154, 8.445, 0.88], [0.683, 0.566, 8.651], [3.981, 4.15, 0.171], [4.62, 6.648, 5.403], [2.026, 1.328, 0.27], [4.304, 1.973, 7.528], [1.134, 4.231, 0.428], [5.591, 4.267, 3.864], [5.341, 3.34, 0.777], [7.881, 1.588, 5.716], [5.178, 4.71, 5.561], [5.408, 1.733, 0.056], [3.268, 6.03, 6.109], [0.246, 3.947, 7.309], [0.306, 8.219, 7.543], [4.641, 0.584, 1.208], [5.746, 5.877, 4.377], [3.469, 4.126, 5.814], [2.961, 6.691, 4.296], [0.0, 8.042, 0.391], [0.471, 7.023, 1.84], [6.738, 2.023, 2.726], [5.12, 5.518, 2.834], [3.466, 3.426, 7.628], [0.741, 1.217, 4.626], [1.686, 7.786, 4.117], [8.136, 5.545, 5.179], [8.727, 4.078, 1.511], [7.975, 5.596, 1.843], [3.821, 1.481, 2.432], [2.649, 1.963, 7.794], [2.435, 4.657, 6.87], [2.213, 5.144, 3.339], [5.325, 2.024, 1.778], [5.16, 3.339, 8.02], [3.873, 5.811, 0.059], [2.985, 0.482, 1.362], [8.449, 3.374, 8.834], [7.811, 4.183, 6.199], [1.084, 2.914, 4.369], [7.187, 0.427, 3.215], [2.123, 5.298, 5.076], [6.817, 5.87, 8.889], [0.829, 5.364, 2.073], [7.251, 4.358, 0.663], [6.974, 3.333, 3.71], [0.873, 1.907, 2.917], [0.728, 8.002, 5.94], [6.228, 2.103, 6.104], [1.181, 6.767, 7.124], [2.406, 3.115, 0.353], [4.73, 8.793, 6.624], [6.797, 7.742, 5.601], [6.181, 3.798, 6.692], [6.649, 1.668, 4.415], [8.379, 2.997, 2.722], [0.623, 5.176, 4.166], [3.826, 4.218, 3.011], [4.571, 6.896, 3.661], [7.727, 6.971, 0.879], [8.018, 0.392, 4.633], [2.26, 1.968, 1.839], [7.342, 1.037, 7.142], [8.251, 0.701, 0.745], [6.793, 0.898, 8.696], [4.833, 1.819, 4.87], [8.044, 8.712, 6.174], [0.102, 2.863, 5.814], [8.387, 3.884, 4.474], [8.272, 1.786, 8.473], [3.62, 0.716, 8.591], [8.727, 5.611, 6.933], [1.29, 5.153, 7.948], [0.71, 6.3, 5.488], [8.056, 6.88, 8.03], [3.815, 3.175, 1.745]], "H": [[5.244, 8.476, 1.346], [7.09, 7.323, 7.514], [3.761, 7.492, 1.321], [6.634, 0.018, 7.809], [2.461, 8.464, 1.8], [2.973, 1.215, 4.256], [0.216, 1.34, 7.646], [2.349, 6.7, 1.134], [5.618, 5.752, 1.814], [2.02, 1.708, 6.826], [7.313, 5.551, 2.783], [6.241, 4.037, 1.384], [5.379, 7.328, 8.561], [4.932, 7.924, 3.224], [6.645, 8.403, 2.687], [7.485, 6.932, 3.841], [2.459, 0.229, 5.722], [3.546, 7.576, 7.893], [4.054, 0.019, 3.912], [5.32, 6.099, 7.524]], "N": [[3.353, 6.561, 1.307], [4.865, 1.315, 6.333], [7.083, 6.531, 4.694], [5.365, 6.306, 8.528], [3.908, 1.035, 3.905], [1.628, 0.051, 5.156], [5.428, 7.797, 5.902], [0.726, 7.909, 3.033], [3.839, 8.524, 7.658]]}}, "run_times": ["melt and quenches on learned NEPs in LAMMPS, and an anneal on PET-MAD-S 1.6, 6 runs (112 to 114 atoms): 7,061 to 7,280 s each on 4 vCPUs (AMD EPYC).", "r²SCAN+rVV10 relaxation in VASP, 6 runs (112 to 114 atoms): 571 to 1,601 s each on 16 vCPUs (AMD EPYC, Intel Xeon).", "r²SCAN response to a field in VASP, 2 runs (112 atoms): 939 to 1,487 s each on 16 vCPUs (AMD EPYC).", "r²SCAN+rVV10 force constants in VASP, with no result: 377 s on 16 vCPUs (AMD EPYC).", "r²SCAN+rVV10 elastic constants in VASP, 6 runs (112 to 114 atoms): 494 to 1,246 s each on 16 vCPUs (AMD EPYC, Intel Xeon).", "HSE06 levels in VASP, 4 runs (112 to 114 atoms): 45 to 60 s each on 16 vCPUs (AMD EPYC, Intel Xeon).", "r²SCAN optical spectrum in VASP, 4 runs (112 to 114 atoms): 160 to 330 s each on 16 vCPUs (AMD EPYC, Intel Xeon).", "r²SCAN response to a field in VASP, with no result, 2 runs: 2,132 to 2,172 s each on 16 vCPUs (AMD EPYC, Intel Xeon).", "r²SCAN+rVV10 force constants in VASP (112 atoms): 452 s on 16 vCPUs (Intel Xeon)."]}